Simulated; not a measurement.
{"formula": "IrSn", "space_group": "P6/mmm", "property": "relaxed structure and formation energy", "method": {"name": "r²SCAN", "program": "our DFT code", "known_error": "On alloys and other crystals with few anions or none in our tests, it missed measured formation enthalpies by 0.05 eV per atom and volumes by 1.5% on average. Its competing phases and elements may have used any of our builds. Put on one zero, their energies agreed within 0.13 meV per atom in nine of ten, but about one magnetic run in fifty ended in another state."}, "notes": ["A learned potential took the relaxation's first steps, and DFT finished it. No distortion of lower symmetry was looked for, except any that an order of spins or orbitals brings, so the crystal may be unstable against one.", "The values with spin–orbit coupling rest on a further run, with no atom moved. All the others leave it out. In our tests on six compounds, our DFT code and VASP differed by 0.01 eV per atom on average in the coupling's effect on the formation energy.", "The hull is built from a list of measured and predicted phases of these elements, in the same method. Most of those were relaxed by a learned potential and then loosely by DFT, which in a few left the potential's cell as it was.", "In our tests the cohesive energies of 22 transition metals missed by 0.4 eV per atom on average, and a compound carries its elements' errors in proportion.", "The states at the Fermi level are averaged over about 0.1 eV.", "A label such as Sn1 counts that element's sites, in the structure's order.", "The formation energy is relative to fcc Ir and grey Sn.", "r²SCAN puts grey tin, the reference for Sn, about 0.1 eV per atom too far below white tin, the metal (against the real difference in Mehl et al., arXiv:2010.07168). So a metal's formation energy can be about 0.1 eV too high for each Sn atom, as our fit to measured intermetallics also finds, with a wide scatter. That changes its energy above the hull only where elemental Sn is a competing phase."], "caution": "Some of these results are doubtful; see the notes after them.", "values": {"formation_energy_eV_per_atom": -0.175, "energy_above_hull_meV_per_atom": 78, "cohesive_energy_eV_per_atom": 5.37, "band_gap_eV": 0.0, "states_at_fermi_level_per_eV_per_atom": 0.26, "unenhanced_sommerfeld_coefficient_mJ_per_K2_per_mol_of_atoms": 0.62, "density_g_per_cm3": 13.04, "volume_Å3_per_atom": 19.8, "magnetic_order": "none", "formation_energy_with_spin_orbit_eV_per_atom": -0.138, "band_gap_with_spin_orbit_eV": 0.0, "states_at_fermi_level_with_spin_orbit_per_eV_per_atom": 0.31, "dimensions_of_bonding": 3, "is_polar": false, "nearest_neighbours_Å": {"Ir–Sn": 2.71}, "neighbours": {"Ir": "6 Sn (4 at 2.71 and 2 at 2.81 Å) and 4 Ir at 2.81 Å", "Sn1": "6 Ir at 2.81 Å", "Sn2": "6 Ir at 2.71 Å and 3 Sn at 3.24 Å"}, "lowest_mixture_of_other_formulas": [{"formula": "Ir5Sn7", "space_group": "I4mm", "share_of_atoms": 0.857, "formation_energy_eV_per_atom": -0.272, "structure_is_from": "the Materials Project"}, {"formula": "Ir", "share_of_atoms": 0.143}], "energy_above_that_mixture_meV_per_atom": 59}, "measured": ["Measured on SnIr (P63/mmc): volume 19.05 Å³/atom (diffraction)."], "structure": {"cell": {"a": 5.62, "c": 4.342}, "sites": [["Ir", "3f", 0.5, 0, 0], ["Sn", "1a", 0, 0, 0], ["Sn", "2d", "1/3", "2/3", 0.5]], "relaxed_in": "r²SCAN", "before_relaxation": {"source": "a guess, made by putting other elements into another crystal's structure, and relaxing or resizing it with learned potentials", "space_group": "P6/mmm", "cell": {"a": 5.649, "c": 4.347}, "sites": [["Ir", "3f", 0.5, 0, 0], ["Sn", "1a", 0, 0, 0], ["Sn", "2d", "1/3", "2/3", 0.5]]}}, "notes_on_the_results": {"notes": ["The crystal lies 78 meV per atom above another structure of this formula, a measured one (COD 1522618) in space group P6_3/mmc. That structure has a formation energy of −0.253 eV per atom and 19.4 Å³ per atom, and is listed with 4 atoms in its primitive cell. On its own mesh of k-points, that structure's gap is zero in r²SCAN.", "The relaxed crystal is itself among the listed phases, one built by analogy with a form of CoSn.", "No lower state came from starting with parallel spins."]}, "run_times": {"relaxation_and_ground_state": ["The learned potential PET-MAD, first guess at the structure, which DFT may not use (6 atoms): 7 s on 4 vCPUs (AMD EPYC).", "Our DFT code, r²SCAN single point, 5 runs (6 atoms): from 4 s (392 k-points, light settings) to 13 s (972 k-points) on 4 vCPUs, summing to 41 s.", "Our DFT code, r²SCAN relaxation (6 atoms, 441 k-points, 5 steps): 8 s on 4 vCPUs (Intel Xeon).", "Our DFT code, r²SCAN relaxation (6 atoms, 972 k-points, 4 steps): 7 s on 16 vCPUs (Intel Xeon).", "Our DFT code, r²SCAN single point with band energies (6 atoms, 441 k-points, bands at 166 k-points): 10 s on 4 vCPUs (Intel Xeon).", "Our DFT code, r²SCAN single point with density of states (6 atoms, 175 k-points, 1,400-point k-mesh for the density of states): 7 s on 4 vCPUs (Intel Xeon).", "Our DFT code, r²SCAN+SOC single point with density of states (6 atoms, 175 k-points, 1,400-point k-mesh for the density of states): 10 s on 16 vCPUs (AMD EPYC).", "Together these used 9.4 vCPU-minutes."]}}